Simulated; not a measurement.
{"formula": "Sr2CuO2Cl2", "space_group": "I4/mmm", "property": "effective masses", "method": {"name": "r²SCAN without spin–orbit coupling or phonons, as the bare bands' conductivity masses, averaged over each edge's carriers at 300 K", "program": "The DFT code and BoltzTraP2 26.3.1", "known_error": "We have no test on magnets, whose masses depend strongly on the functional."}, "notes": ["A carrier's mass is the harmonic mean over directions.", "The distance to the next band is the least at one k-point, among the states within 0.1 eV of the edge.", "The moments are held in their order, which a real crystal may have lost at 300 K. Another order, even of nearly the same energy, can halve or double a heavy mass.", "Values are capped at 50 mₑ. A heavier mass is only rough, and the interpolation's noise can make it far too light.", "The remaining notes are on the crystal's structure and ground state.", "r²SCAN can choose the wrong magnetic order, or give one to a crystal that really has none."], "caution": "Some of these results are doubtful; see the notes after them.", "values": {"electron_mass_mₑ": 1.1, "electron_masses_by_direction_mₑ": {"in the ab plane": 0.74, "along c": "over 50"}, "electron_density_of_states_mass_mₑ": 2.5, "effective_density_of_conduction_states_at_300_K_per_cm3": 1e+20, "distance_to_the_next_conduction_band_of_its_spin_eV": 4.02, "hole_mass_mₑ": 0.58, "hole_masses_by_direction_mₑ": {"in the ab plane": 0.39, "along c": "over 50"}, "hole_density_of_states_mass_mₑ": 2.4, "effective_density_of_valence_states_at_300_K_per_cm3": 9.5e+19, "distance_to_the_next_valence_band_of_its_spin_eV": 0.87}, "structure": {"cell": {"a": 3.959, "c": 15.792}, "sites": [["Sr", "4e", 0, 0, 0.3933], ["Cu", "2a", 0, 0, 0], ["O", "4c", 0, 0.5, 0], ["Cl", "4e", 0, 0, 0.1822]], "relaxed_in": "r²SCAN", "starting_structure": "a measured one from the Crystallography Open Database"}, "ground_state": {"method": "r²SCAN", "program": "dft", "energy_above_hull_meV_per_atom": 0, "magnetic_order": "antiferromagnetic"}, "notes_on_the_results": {"notes": ["Electrons: 0.74 mₑ in the ab plane and 850 along c, with a harmonic mean of 1.12. Their density-of-states mass, with all bands and valleys, is 2.52 mₑ. At the edge's own wavevector, the next band of its spin lies 4.25 eV higher. Among the states within 0.1 eV of the edge, that vertical distance falls to about 4.02 eV.", "Holes: 0.39 mₑ in the ab plane and 1700 along c, with a harmonic mean of 0.58. Their density-of-states mass, with all bands and valleys, is 2.43 mₑ. At the edge's own wavevector, the next band of its spin lies 1.16 eV lower. Among the states within 0.1 eV of the edge, that vertical distance falls to about 0.87 eV.", "The gap of these bands, 0.58 eV, is well under HSE06's, 2.73, but HSE06 can overstate the gaps of such compounds, so either may be the nearer.", "The magnetic cell is twice as large as the crystal's primitive cell. That folds the bands, so the next band can be the same one, brought from another wavevector.", "The remaining notes are on the crystal's structure and ground state.", "Without a U, the gap in r²SCAN of a compound with moments on an open d shell can be several times too narrow."]}, "run_times": {"this_property": ["r²SCAN single point with band energies, 7 runs (14 atoms, 200 k-points, spin-polarised): from 11 s (bands at 1 k-point) to 27 s (bands at 320 k-points) on 16 vCPUs (AMD EPYC), summing to 2.5 min.", "BoltzTraP2, band interpolation and Boltzmann transport (14 atoms, 4 bands, 753 irreducible k-points): 25 s on 4 vCPUs (Intel Xeon).", "Together these used 41 vCPU-minutes."]}}